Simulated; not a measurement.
{"formula": "DyPdPb", "space_group": "P-62m", "property": "relaxed structure and formation energy", "method": {"name": "r²SCAN", "program": "our DFT code", "known_error": "On compounds of trivalent lanthanides with 4f in the core in our tests, it missed measured volumes by 1.5% and five formation enthalpies by 0.1 eV per atom on average. Its competing phases and elements may have used one too. Put on one zero, their energies agreed within 0.13 meV per atom in nine of ten, but about one magnetic run in fifty ended in another state."}, "notes": ["A learned potential took the relaxation's first steps, and DFT finished it. No distortion of lower symmetry was looked for, except any that an order of spins or orbitals brings, so the crystal may be unstable against one.", "The values with spin–orbit coupling rest on a further run, with no atom moved. All the others leave it out. The coupling's change in the states at the Fermi level is from a coarse mesh of k-points, which in our tests left it up to 0.06 per eV per atom off.", "The hull is built from a list of measured and predicted phases of these elements, in the same method. Most of those were relaxed by a learned potential and then loosely by DFT, which in a few left the potential's cell as it was.", "The states at the Fermi level are averaged over about 0.1 eV.", "A label such as Pd1 counts that element's sites, in the structure's order.", "Dy is calculated as trivalent, with its 4f electrons held in the core, so their moment and levels are left out. Its PAW file is pslibrary's, regenerated with an added f projector that was set by agreement with VASP.", "Holding 4f in the core leaves false steps in formation energy from one lanthanide to the next. The energy above the hull mostly cancels these steps. A frozen 4f shell overstates the lanthanides' contraction. In our r²SCAN tests against measured cells, insulators' volumes were typically 2% too large with Pr or Nd and 1 to 2% too small with Dy to Tm, against 0.5% too large with Y, La or Lu.", "Its values with spin–orbit coupling are our DFT code's without it, plus the changes that VASP finds in r²SCAN, since our DFT code can't add it with our PAW files that hold 4f electrons in the core."], "structure": {"cell": {"a": 7.801, "c": 3.833}, "sites": [["Dy", "3f", 0.3982, 0, 0], ["Pd", "1a", 0, 0, 0], ["Pd", "2d", "1/3", "2/3", 0.5], ["Pb", "3g", 0.7314, 0, 0.5]], "relaxed_in": "r²SCAN", "before_relaxation": {"source": "a calculated one from the Materials Project", "space_group": "P-62m", "cell": {"a": 7.742, "c": 3.913}, "sites": [["Dy", "3f", 0.4008, 0, 0], ["Pd", "1a", 0, 0, 0], ["Pd", "2d", "1/3", "2/3", 0.5], ["Pb", "3g", 0.7339, 0, 0.5]]}}, "values": {"formation_energy_eV_per_atom": -0.824, "energy_above_hull_meV_per_atom": 0, "band_gap_eV": 0.0, "states_at_fermi_level_per_eV_per_atom": 0.29, "unenhanced_sommerfeld_coefficient_mJ_per_K2_per_mol_of_atoms": 0.68, "density_g_per_cm3": 11.74, "volume_Å3_per_atom": 22.45, "magnetic_order_without_4f_moments": "none", "formation_energy_with_spin_orbit_eV_per_atom": -0.821, "band_gap_with_spin_orbit_eV": 0.0, "states_at_fermi_level_with_spin_orbit_per_eV_per_atom": 0.31, "dimensions_of_bonding": 3, "is_polar": false, "nearest_neighbours_Å": {"Pd–Pb": 2.84, "Dy–Pd": 3.06}, "neighbours": {"Dy": "5 Pd (4 at 3.06 and 1 at 3.11 Å) and 6 Pb (2 at 3.23 and 4 at 3.35 Å)", "Pd1": "6 Pb at 2.84 Å and 3 Dy at 3.11 Å", "Pd2": "3 Pb at 2.89 Å and 6 Dy at 3.06 Å", "Pb": "4 Pd (2 at 2.84 and 2 at 2.89 Å) and 6 Dy (2 at 3.23 and 4 at 3.35 Å)"}, "shortest_distances_of_other_pairs_Å": {"Pb–Pb": 3.63, "Dy–Dy": 3.83, "Pd–Pd": 3.83}, "lowest_mixture_of_other_formulas": [{"formula": "Dy2Pd2Pb", "space_group": "P4/mbm", "share_of_atoms": 0.833, "formation_energy_eV_per_atom": -0.926, "structure_is_from": "the Materials Project"}, {"formula": "Pb", "share_of_atoms": 0.167}], "energy_above_that_mixture_meV_per_atom": -52}, "notes_on_the_results": {"notes": ["The formation energy is relative to hcp Dy (taken without spin, though weak 5d moments would lower it by about 20 meV per atom), fcc Pd (ferromagnetic in r²SCAN, unlike the real metal; the moments lower it by about 10 meV per atom) and fcc Pb.", "Learned potentials relaxed some other structures of this formula and put them higher, and DFT didn't calculate them, so one may still be lower. The nearest are in space groups Pnma and Imm2, and are estimated to lie about 25 and 35 meV per atom higher.", "The relaxed crystal is itself among the listed phases, one from the Materials Project, and the Materials Project or the COD lists a sample in its space group.", "No lower state came from starting with parallel spins."]}, "run_times": {"relaxation_and_ground_state": ["The learned potential PET-OMat, first guess at the structure, which DFT may not use (9 atoms): 9 s on 4 vCPUs (Intel Xeon).", "Our DFT code, r²SCAN single point, 5 runs (9 atoms): from 12 s (225 k-points, light settings) to 28 s (637 k-points) on 4 vCPUs (AMD EPYC), summing to 1.8 min.", "Our DFT code, r²SCAN relaxation (9 atoms, 250 k-points, 7 steps): 38 s on 4 vCPUs (AMD EPYC).", "Our DFT code, r²SCAN relaxation (9 atoms, 637 k-points, 7 steps): 25 s on 16 vCPUs (AMD EPYC).", "Our DFT code, r²SCAN single point with band energies (9 atoms, 250 k-points, bands at 128 k-points): 14 s on 16 vCPUs (AMD EPYC)."]}}